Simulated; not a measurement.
{"formula": "Mg2SeS", "space_group": "R-3m", "property": "point defect", "of": {"defect": "Se on S's site"}, "method": {"name": "HSE06 supercell at one k-point, with the atoms held where r²SCAN left them after a search in PBEsol, and corrected for its size", "program": "VASP 6.6.1, with our DFT code for the band gap and the permittivities, and pydefect 0.10.1 for the correction"}, "notes": ["Charges from +2 to −2 were calculated, in a supercell of 48 atoms whose images lie 10.0 Å apart. There, at one mean-value k-point, away from Γ, VASP relaxed 16 defect structures with PBEsol, and then, with r²SCAN, the best at each charge that the defect held. A relaxation stops, often at its first step in the second functional, once it is predicted to gain under 4 meV more in the first or 8 meV in the second, and that gain is counted. One that runs out of steps may have up to 50 meV left. The size correction (after Kumagai and Oba) uses a static permittivity of 15.9 to 16.1 by axis.", "VASP then ran HSE06 on one of the defect's structures and on the perfect cell, with the atoms held. Those are the states that were stable in r²SCAN or might become so, and the hybrid hasn't tested any other charge. The valence-band top is the perfect cell's highest level, moved by r²SCAN's step from its k-point to the true top, and the gap of 2.9 eV is HSE06's by our DFT code.", "An electron that might trap itself beside it wasn't sought. Only the nearest neighbours are listed, so longer bonds may be left out.", "The remaining notes are on the crystal's structure and ground state.", "The gap in r²SCAN is typically 20 to 30% too narrow, by our tests."], "caution": "Some of these results are doubtful; see the notes after them.", "structure": {"cell": {"a": 3.775, "c": 18.497}, "sites": [["Mg", "6c", 0, 0, 0.2469], ["Se", "3a", 0, 0, 0], ["S", "3b", 0, 0, 0.5]], "relaxed_in": "r²SCAN", "starting_structure": "a calculated one from the Alexandria database"}, "values": {"host_band_gap_eV": 2.89, "stable_charges": [0], "transition_levels": []}, "ground_state": {"method": "r²SCAN", "program": "our DFT code", "energy_above_hull_meV_per_atom": 19, "magnetic_order": "none"}, "notes_on_the_results": {"notes": ["The defect is neutral at every Fermi level, with no level found in the gap. No positive state was found to be stable in the gap. No negative state was found to be stable in the gap.", "Counting from the valence-band top, the study from r²SCAN's energies, in the same gap, has no level in the gap.", "At a charge of 0, it has 6 Mg at 2.70 Å, where S had 6 Mg at 2.64 Å.", "HSE06 often makes so wide a gap too narrow, by a few tenths of an eV or, in the widest, by over 2 eV, so levels may lie further from one edge or both than is given, and one just inside the true gap may be missed."], "on_the_method": {"known_error": "This sort of defect wasn't checked systematically, but donors' levels deeper than 0.1 eV were 0.3 eV from measured ones on average, and anion vacancies' 0.5 eV."}}, "run_times": {"this_property": ["Our DFT code, r²SCAN single point (4 atoms, 108 k-points): 4 s on 4 vCPUs (Intel Xeon).", "Our DFT code, HSE06 single point (4 atoms, 108 k-points): 10 s on 16 vCPUs (Intel Xeon).", "Our DFT code, r²SCAN single point with band energies (4 atoms, 256 k-points, bands at 4 k-points): 6 s on 4 vCPUs (Intel Xeon).", "Our DFT code, r²SCAN DFPT Γ-point phonons, permittivity and Born charges with their ground state (4 atoms, 108 k-points, further k-points of its own for the field's response): 18 s on 4 vCPUs (AMD EPYC).", "pydefect, finite-size charge corrections, 15 runs: 2 to 3 s each on 4 vCPUs (AMD EPYC), summing to 40 s.", "Its runs, timed or not, include those on the perfect crystal, and the semilocal search for the defect's structures."]}}